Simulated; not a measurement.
{"film": "densified amorphous SiO₂", "gas": "H₂O", "method": "Plane-wave PAW DFT in VASP 6.6.1, at Γ, in fixed periodic cells with one neutral molecule or atom of the gas. The learned potential PET-MAD-S 1.6, with D3, proposed the sites and paths, and chose the optimiser's steps. Any structure here was then relaxed on r²SCAN+rVV10's own forces, with a cutoff of 400 eV and VASP's standard PAW datasets for most non-metals. Those settings also gave the vibrations, and leave multiple bonds such as N₂'s about 1% too long. Energies are single points at those structures, with more accurate datasets and a cutoff of 600 eV, in r²SCAN+rVV10, rev-vdW-DF2, PBE0-D3(BJ) and r²SCAN. The last lacks long-range dispersion, and any of them may prefer another site or path than the first's. Spin is assumed to be absent. Energies have no zero-point or thermal term, unless they say so.", "cells": "The film is modelled by 5 periodic cells, with no surface, which were chosen from 12 for a low energy and a wide gap. Each was built from chosen groups, with no dangling bond, by Wooten, Winer and Weaire's bond switching on our own rough springs, at a chosen 2.7 g/cm³, so its chemistry is assumed, and a deposited film has more defects. The learned potential PET-MAD-S 1.6 then relaxed each, with or without a brief anneal, and kept whichever of 40 or more local disturbances lowered it, and r²SCAN+rVV10 relaxed it to zero stress. This case tried 5 of them, with their atoms relaxed again in VASP.", "check_against_measurements": "This case has no verdict of its own. r²SCAN+rVV10's medians, with zero-point energy, were compared with measurements by marks that were set beforehand. For He, Ne, H₂, O₂, Ar and N₂ in plain, melt-quenched amorphous SiO₂ they're 0.07 eV from silica glass's heats of solution on average, and five bind too strongly. That passes the mark of 0.1 eV, but is 64% of their mean size, so it shows little more than that they're small. SiO₂ of ordinary density that was built by bond switching does the same.", "known_errors": "These are in r²SCAN+rVV10, with percentages of the values' mean size. A case's cells scatter by 0.12 eV (33%) on average, as a standard deviation, so a median of five is itself rough. In cells of 22 films, nearly all of light elements, eight k-points, relaxing at the final settings, or single points in a second code (our DFT code) each moved the value by at most 0.006 eV (under 2%) on average, as did eight copies of the cell with one molecule, in the learned potential. A harder search from another seed found a site more than 0.05 eV lower in 1 of 30 cells, by 0.38 eV (57% of that one).", "film_alone": {"atoms_in_a_cell": {"Si": 40, "O": 80}, "density_g_per_cm3": 2.55, "median_gap_at_Γ_eV": {"r²SCAN+rVV10": 6.13, "rev-vdW-DF2": 5.42, "PBE0-D3(BJ)": 8.2, "r²SCAN": 6.24}}, "definitions": "A cell's energy of solution is that of moving one molecule or atom from the vacuum to the lowest site found in that cell, and is negative where it binds. The gas has to stay whole, with no new covalent bond, though it may bind to a metal's ion, and H₂O, NH₃, HF and H₂ to any cation. The potential relaxed it from dozens of starts in each cell, and r²SCAN+rVV10 from the lowest few of those. A real film also has rare sites that cells so small lack, which could hold the first of a gas more tightly. The gas's vibrations are harmonic, with the film held. One whose force constant is negative or under 0.05 eV/Å² is listed as soft, and is raised to that wherever it's used. The film's strain energy is that of its atoms as they stand, with the gas taken away, minus the relaxed film's. Two of the film's atoms count as bonded up to 0.33 Å beyond their covalent radii's sum, but not a metal to a metal, Si or Ge, nor two cations that only share an edge. A bond is listed as broken or made only if their distance also changes by more than 0.5 Å.", "cells_with_a_value": 5, "free_gas_in_r²SCAN+rVV10": {"bonds_Å": [0.964, 0.965], "wavenumbers_per_cm": [1610, 3790, 3910]}, "median_energy_of_solution_eV": {"r²SCAN+rVV10": -0.6, "rev-vdW-DF2": -0.49, "PBE0-D3(BJ)": -0.49, "r²SCAN": -0.37}, "methods_with_dispersion_agree": {"on_the_sign": true, "spread_eV": 0.11, "as_a_percent_of_r²SCAN+rVV10's": 18}, "r²SCAN+rVV10's_median_with_the_gas's_zero-point_energy_eV": -0.45, "by_cell": {"cell 1": {"energy_above_the_free_gas_eV": {"r²SCAN+rVV10": -0.41, "rev-vdW-DF2": -0.26, "PBE0-D3(BJ)": -0.23, "r²SCAN": -0.15}, "r²SCAN+rVV10": {"zero-point_energy_above_the_free_gas's_eV": 0.11, "gas's_wavenumbers_per_cm": [150, 170, 220, 270, 520, 650, 1580, 3680, 3800], "gas's_bonds_Å": [0.968, 0.971], "nearest_contacts_Å": "H···O 1.98, H···O 2.12, H···O 2.33, H···O 2.34, H···O 2.51, H···Si 2.64", "gas's_Bader_charge": -0.01, "from_its_centre_to_the_untouched_film's_nearest_atom_Å": 2.65, "film's_largest_move_Å": "O 0.16", "film's_strain_energy_eV": 0.14, "film's_bonds_changed": "none", "gas's_atoms_from_its_centre_Å": "O 0.03 0.02 -0.05; H -0.93 -0.06 0.02; H 0.41 -0.34 0.77", "film's_atoms_within_4_Å_of_that_centre": "O 2.63 0.83 -0.51; O 0.72 2.70 -0.39; O -1.97 2.02 0.24; Si -0.53 2.72 0.63; O -1.79 -1.92 -1.09; O 1.28 -0.23 2.54; O 0.07 2.13 2.02; O -2.70 -0.59 1.06; Si 1.82 1.96 -1.29; O 0.75 -2.77 -1.06; O 1.17 1.25 -2.61; O 2.67 -1.64 0.33; O 0.50 -2.73 1.54; Si 0.25 0.93 3.08; Si -0.57 -2.55 -1.96; Si 1.57 -2.85 0.32; Si -2.72 -2.00 0.23; O -1.22 0.29 3.14; Si 3.34 -0.59 -0.73; O -1.08 2.48 -2.34; O -0.30 -1.57 -3.20; Si -2.70 -0.11 2.62; O -2.14 -3.11 1.23; Si 0.05 2.06 -3.42"}}, "cell 2": {"energy_above_the_free_gas_eV": {"r²SCAN+rVV10": -0.61, "rev-vdW-DF2": -0.51, "PBE0-D3(BJ)": -0.5, "r²SCAN": -0.4}, "r²SCAN+rVV10": {"zero-point_energy_above_the_free_gas's_eV": 0.07, "gas's_wavenumbers_per_cm": [100, 130, 170, 240, 340, 360, 1600, 3720, 3830], "gas's_bonds_Å": [0.968, 0.969], "nearest_contacts_Å": "H···O 2.10, H···O 2.40, O···O 2.81, H···O 2.87, H···O 2.93, H···Si 2.98", "gas's_Bader_charge": 0.0, "from_its_centre_to_the_untouched_film's_nearest_atom_Å": 2.74, "film's_largest_move_Å": "O 0.13", "film's_strain_energy_eV": 0.07, "film's_bonds_changed": "none", "gas's_atoms_from_its_centre_Å": "O 0.06 -0.02 0.03; H -0.55 -0.56 -0.50; H -0.34 0.86 0.09", "film's_atoms_within_4_Å_of_that_centre": "O 1.82 0.90 2.01; O -0.99 -2.41 -1.38; O 1.74 -0.36 -2.44; O 1.97 -2.30 -0.54; O -0.32 -0.57 3.03; Si 1.30 -0.39 2.82; Si 2.66 -1.05 -1.29; O 3.17 0.01 -0.17; Si 2.87 1.25 0.82; O -0.23 3.25 0.14; O 1.90 -1.70 2.06; O 2.25 2.42 -0.07; O 0.16 -3.32 0.88; Si 1.70 -2.86 0.95; O 0.71 2.07 -2.77; O -1.19 -0.49 -3.30; O -2.23 2.42 1.69; Si -0.89 -3.63 -0.29; Si -1.20 -2.09 -2.97; Si 1.79 1.00 -3.32; Si 1.36 3.74 0.07"}}, "cell 3": {"energy_above_the_free_gas_eV": {"r²SCAN+rVV10": -0.46, "rev-vdW-DF2": -0.31, "PBE0-D3(BJ)": -0.35, "r²SCAN": -0.22}, "r²SCAN+rVV10": {"zero-point_energy_above_the_free_gas's_eV": 0.15, "gas's_wavenumbers_per_cm": [270, 430, 530, 680, 890, 1030, 1580, 3060, 3340], "gas's_bonds_Å": [0.985, 0.998], "nearest_contacts_Å": "H···O 1.47, H···O 1.57, O···Si 1.82, H···O 2.26, H···O 2.26, O···O 2.43", "gas's_Bader_charge": -0.03, "from_its_centre_to_the_untouched_film's_nearest_atom_Å": 2.06, "film's_largest_move_Å": "O 0.32", "film's_strain_energy_eV": 1.3, "film's_bonds_changed": "none", "gas's_atoms_from_its_centre_Å": "O 0.03 -0.05 -0.02; H 0.11 0.87 -0.41; H -0.54 -0.08 0.78", "film's_atoms_within_4_Å_of_that_centre": "Si 1.59 -0.97 0.07; O 1.24 -1.14 1.69; O 2.30 0.38 -0.64; O 0.02 2.07 -1.25; O -1.59 -0.68 1.78; O 0.96 -2.01 -1.11; O -1.04 0.14 -2.90; Si -0.99 1.71 -2.50; Si -1.80 -2.26 1.48; O -1.52 1.82 2.24; O -0.47 -3.12 1.24; O -2.56 -2.40 0.08; Si -2.41 0.50 2.54; O 3.03 -1.82 0.28; Si 0.68 3.54 -0.87; Si 1.30 -1.34 3.26; O 1.15 3.54 0.67; O -2.47 2.09 -1.96; Si 3.33 0.37 -1.88; O -1.93 -2.33 -2.39; Si -2.27 -0.91 -3.04; O 1.03 0.18 3.83"}}, "cell 4": {"energy_above_the_free_gas_eV": {"r²SCAN+rVV10": -0.6, "rev-vdW-DF2": -0.49, "PBE0-D3(BJ)": -0.49, "r²SCAN": -0.37}, "r²SCAN+rVV10": {"zero-point_energy_above_the_free_gas's_eV": 0.16, "gas's_wavenumbers_per_cm": [250, 300, 460, 560, 770, 940, 1630, 3350, 3580], "gas's_bonds_Å": [0.977, 0.988], "nearest_contacts_Å": "H···O 1.71, O···Si 1.92, H···O 1.93, H···O 2.35, H···O 2.42, O···O 2.45", "gas's_Bader_charge": -0.02, "from_its_centre_to_the_untouched_film's_nearest_atom_Å": 2.16, "film's_largest_move_Å": "O 0.21", "film's_strain_energy_eV": 1.01, "film's_bonds_changed": "none", "gas's_atoms_from_its_centre_Å": "O 0.00 0.05 0.04; H -0.71 -0.12 -0.63; H 0.72 -0.61 -0.07", "film's_atoms_within_4_Å_of_that_centre": "Si -0.62 0.29 1.84; O -1.98 0.90 1.06; O -0.31 -1.31 2.06; O 0.71 1.24 2.08; O -1.74 -0.43 -1.94; O 0.73 -0.94 -2.47; O 1.88 -2.10 -0.45; O 0.46 2.05 -2.30; O 0.90 3.00 0.14; O -1.61 2.75 -0.68; Si -0.08 3.06 -1.14; O 2.67 0.83 -1.83; Si -0.72 -0.93 -3.14; Si 1.25 2.70 1.71; Si 1.92 -1.94 -2.08; Si -2.33 2.44 0.74; O -1.27 0.56 3.34; Si 1.55 -3.49 0.35; Si 0.43 -2.43 2.94; Si 1.96 1.84 -2.87"}}, "cell 5": {"energy_above_the_free_gas_eV": {"r²SCAN+rVV10": -0.69, "rev-vdW-DF2": -0.55, "PBE0-D3(BJ)": -0.54, "r²SCAN": -0.45}, "r²SCAN+rVV10": {"zero-point_energy_above_the_free_gas's_eV": 0.15, "gas's_wavenumbers_per_cm": [190, 330, 570, 630, 770, 890, 1580, 3160, 3540], "gas's_bonds_Å": [0.979, 0.996], "nearest_contacts_Å": "H···O 1.64, O···Si 1.77, H···O 1.98, H···O 2.31, O···O 2.39, H···Si 2.51", "gas's_Bader_charge": -0.03, "from_its_centre_to_the_untouched_film's_nearest_atom_Å": 1.6, "film's_largest_move_Å": "O 1.01", "film's_strain_energy_eV": 1.69, "film's_bonds_changed": "none", "gas's_atoms_from_its_centre_Å": "O 0.04 0.04 0.00; H 0.06 -0.83 0.48; H -0.76 0.15 -0.55", "film's_atoms_within_4_Å_of_that_centre": "Si 1.29 1.30 -0.01; O 0.53 1.83 -1.47; O 1.89 0.55 1.43; O -0.45 -2.36 0.77; O -2.73 0.26 -0.73; O 0.84 2.70 0.74; O 2.70 0.96 -0.80; O -2.46 -0.74 1.60; O -0.82 -2.30 -1.80; O -2.07 1.83 1.26; O 0.28 -0.22 -3.07; O -0.38 0.77 3.05; Si -3.01 0.56 0.84; Si -1.59 -2.06 1.93; Si -0.16 -3.23 -0.63; Si 0.53 1.39 -3.01; Si -0.90 -1.32 -3.11; Si -1.46 1.94 2.77; O 3.29 -1.63 -0.60; O 1.43 -3.43 -0.93; O -0.85 -1.77 3.34; Si 3.73 -0.20 -1.22; O -2.33 -0.52 -3.12"}}}, "run_times": ["r²SCAN+rVV10 relaxation and vibrations of the free gas, in VASP (3 atoms): 507 s on 16 vCPUs (Intel Xeon).", "single points in r²SCAN+rVV10, then rev-vdW-DF2, then r²SCAN, then PBE0-D3(BJ), in VASP, 16 runs (3 to 123 atoms): 158 to 1,918 s each on 16 vCPUs (AMD EPYC, Intel Xeon).", "r²SCAN+rVV10 relaxation of the film alone, in VASP, 11 runs (120 atoms): 204 to 826 s each on 16 vCPUs (AMD EPYC, Intel Xeon).", "the search for sites and paths with the learned potential PET-MAD-S 1.6, 5 runs (123 atoms): 3,442 to 11,343 s each on 16 vCPUs (AMD EPYC, Intel Xeon).", "r²SCAN+rVV10 relaxation of the gas at a site, in VASP, 20 runs (123 atoms): 166 to 691 s each on 16 vCPUs (AMD EPYC, Intel Xeon).", "r²SCAN+rVV10 search for the saddle at a top, in VASP, 38 runs (123 atoms): 317 to 1,514 s each on 16 vCPUs (AMD EPYC, Intel Xeon).", "r²SCAN+rVV10 relaxations from both sides of the highest top, in VASP, 5 runs (123 atoms): 1,047 to 2,690 s each on 16 vCPUs (AMD EPYC, Intel Xeon).", "single points in r²SCAN+rVV10, in VASP, 10 runs (120 atoms): 227 to 430 s each on 16 vCPUs (AMD EPYC, Intel Xeon).", "r²SCAN+rVV10 vibrations of the gas in the held film, in VASP, 10 runs (123 atoms): 972 to 1,545 s each on 16 vCPUs (AMD EPYC, Intel Xeon)."]}